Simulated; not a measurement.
{"formula": "La3Mg4Sn4", "space_group": "Immm", "property": "electric field gradients and quadrupole couplings", "method": {"name": "r²SCAN", "program": "dft", "known_error": "In our tests on 74 crystals, none a known magnet or with a U, 83 quadrupole couplings lay typically 10% from the measured ones, but small ones can be far off, and in four salts with nearly degenerate d orbitals Fe's Mössbauer splittings were mostly 1.6 to 3 times too large."}, "notes": ["The gradients are for atoms at rest. Vzz is the tensor's principal value of largest size. A coupling is the size of eQVzz/h, for the isotope's tabulated quadrupole moment Q (Stone, IAEA, INDC(NDS)-0833, 2021). A site's number counts its element's sites in the structure's order.", "Spin–orbit coupling is left out, which can move the gradients at and beside Sn. In our tests it moved some heavy elements' by next to nothing, and Bi's in Bi₂Se₃ by over half.", "The gradients are those of the magnetic state, whose order, uneven filling of the orbitals or slight distortion can give a site a gradient or an asymmetry that the structure's symmetry forbids. Where it makes a site's atoms differ, the largest is given. An NQR line leaves out the hyperfine field of that order, which would split it."], "caution": "Some of these results are doubtful; see the notes after them.", "structure": {"cell": {"a": 4.603, "b": 8.508, "c": 15.575}, "sites": [["La", "2a", 0, 0, 0], ["La", "4j", 0.5, 0, 0.3899], ["Mg", "8l", 0, 0.31, 0.3243], ["Sn", "4h", 0, 0.2183, 0.5], ["Sn", "4i", 0, 0, 0.2278]], "relaxed_in": "r²SCAN", "starting_structure": "a calculated one from the Alexandria database"}, "values": {"sites": {"La1": {"Vzz_1e21_V_per_m2": 7.64, "asymmetry": 0.49, "Vzz_axis": "along c (towards a neighbouring Sn)", "isotope": "139La", "quadrupole_coupling_size_MHz": 38.1, "highest_NQR_line_MHz": 7.95}, "La2": {"Vzz_1e21_V_per_m2": -8.16, "asymmetry": 0.1, "Vzz_axis": "along a", "isotope": "139La", "quadrupole_coupling_size_MHz": 40.7, "highest_NQR_line_MHz": 8.71}, "Mg": {"Vzz_1e21_V_per_m2": -0.72, "asymmetry": 0.1, "isotope": "25Mg", "quadrupole_coupling_size_MHz": 3.46, "highest_NQR_line_MHz": 1.04}, "Sn1": {"Vzz_1e21_V_per_m2": -5.9, "asymmetry": 0.49}, "Sn2": {"Vzz_1e21_V_per_m2": 13.2, "asymmetry": 0.52}}}, "ground_state": {"method": "r²SCAN", "program": "dft", "energy_above_hull_meV_per_atom": 37, "magnetic_order": "ferromagnetic"}, "notes_on_the_results": {"notes": ["At Mg, Sn1 and Sn2, a coarser mesh of k-points may change the gradient by up to a quarter, or by 0.04 × 10²¹ V/m² where it is small.", "The remaining notes are on the crystal's structure and ground state.", "DFT often gives a metal weak moments that the real one lacks, so this one's may not be real."]}, "run_times": {"this_property": ["r²SCAN single point with electric field gradients, 2 runs (11 atoms, spin-polarised): 43 s (288 k-points) and 74 s (648 k-points) on 16 vCPUs (AMD EPYC)."]}}